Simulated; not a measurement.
{"formula": "FeSb2", "space_group": "Pnnm", "property": "optical response and colour of a metal", "method": {"name": "r²SCAN", "program": "dft", "known_error": "In our tests on 21 metals, its reflectance near 633 nm missed the measured one by 4 percentage points in the median, but by 19 to 28 in copper, TiN and AuAl₂, and in an earlier test by 38 in VN."}, "notes": ["The spectrum is that of independent particles, without local fields or spin–orbit coupling. The free electrons' damping isn't calculated, but taken as 0.1 eV. The transitions between bands are smeared by 0.1 eV, and their lifetimes, which would smooth peaks and dips, are left out.", "These are the figures of the magnetic order that is given, and can change much with that order. The plasma energy and colour can be far off if the moments are false. Its magnetic order, with its orbitals, has less symmetry than the structure, and so adds to any difference between polarisations. Domains, or warmth, would average that part out.", "The remaining notes are on the crystal's structure and ground state.", "r²SCAN puts the magnetic metals Cr, Fe and Co too low in energy beside many of their compounds, so one that has been made can seem unstable, most of all where that element is among its competing phases.", "A non-collinear magnetic order, of which none was calculated, may be lower.", "r²SCAN can give a metal moments that are too large, or that the real one lacks, and can choose the wrong order."], "caution": "Some of these results are doubtful; see the notes after them.", "values": {"unscreened_plasma_energy_of_free_electrons_eV": null, "reflectance_percent": null, "colour_CIELAB": null}, "structure": {"cell": {"a": 5.706, "b": 6.538, "c": 3.398}, "sites": [["Fe", "2a", 0, 0, 0], ["Sb", "4g", 0.1959, 0.3587, 0]], "relaxed_in": "r²SCAN", "starting_structure": "a measured one from the Crystallography Open Database"}, "measured": ["The measured band gap is 0.03 eV, above 50 K, from the activation of resistivity, on a single crystal, taken here to be of the form with space group Pnnm (Takahashi et al., arXiv:1310.3451, 2013).", "The measured least direct gap is 0.13 eV, for light polarised along the 3.2 Å axis, at a low temperature, from infrared reflectivity, on a single crystal (Herzog et al., arXiv:1012.3322, 2010).", "A measured gap includes the effects of vibrations and of spin–orbit coupling, which usually narrow it, and an optical one is lower again by the exciton's binding. Where the gap is indirect, a value that isn't said to be direct or indirect may be the lowest direct gap."], "ground_state": {"method": "r²SCAN", "program": "dft", "energy_above_hull_meV_per_atom": 72, "magnetic_order": "antiferromagnetic"}, "notes_on_the_results": {"notes": ["The DFT code lacked the memory to interpolate this spectrum, and summed it over its coarse mesh of k-points alone, so its values can be far off.", "A gap has been measured in this crystal, though the bands that are used here have none. So it may really be no metal, and the results hold only for the calculated state.", "The DFT code lacked the memory to interpolate between k-points, and summed over this coarse mesh's own, so these figures can be far off. They aren't given as values.", "In this method it is a semimetal, whose few free carriers depend on how the Fermi level is smeared. Their plasma energy comes out about 1.3 eV (1.1 along a, 1.1 along b and 1.6 along c), which is too rough to count as a value, and the plasmon gets none either.", "The transitions between bands give a mean ε₂ of 24 at 0.5 eV, 30 at 1 eV, 26 at 2 eV, 26 at 3 eV and 9.5 at 5 eV. Up to 8 eV, it has a local peak of 32 at 1.2 eV. It is already over 1 at 0.3 eV, the lowest energy that is looked at, so no onset is given.", "At 633 nm (1.96 eV) the mean ε is 12 + 26i, which carries no surface plasmon at this wavelength, so that the quality −ε₁/ε₂ counts as 0, and a flat surface reflects 53%, as a mean over polarisations. By axis it reflects 54% along a, 54% along b and 52% along c, a contrast of 2 points.", "It reflects 55% at 450 nm, 54% at 550 nm and 53% at 650 nm. In daylight that is a lightness L* of 78, with a* = 0 (red is positive and green negative) and b* = −1 (yellow is positive and blue negative), for a chroma of 1.", "An opaque piece absorbs 45% of sunlight (AM1.5G), and a free film 10 nm thick, with its ε averaged over directions, would pass 16% of daylight.", "A sphere of it in water, far smaller than the wavelength, has a cross-section for absorption, in μm² for each μm³, of 8.6 from 400 to 700 nm and 2.9 from 700 to 1350 nm, as means over photon energy. It has no strong, clear peak between 0.5 and 5 eV, but rises to 52 by 5 eV. The sphere's plasmon needs ε₁ near −3.5 and a small ε₂.", "From 800 to 2500 nm the transitions between bands give a mean ε₂ of 29. Within that range their ε₂ is 24 at 0.5 eV, 27 at 0.75 eV, 30 at 1 eV, 31 at 1.25 eV and 29 at 1.5 eV.", "From 2.98 eV to 3.16 eV, ε₁ is negative for one polarisation and positive for another. But to count as hyperbolic it has to be larger in size than ε₂ in both, and no such range is 0.05 eV wide. Within that stretch it comes nearest at 3.08 eV, where ε is 2.1 + 28i along a, −1.8 + 23i along b and 0.73 + 24i along c.", "The order of its spins splits polarisations that the structure makes alike, so its contrast between polarisations and any hyperbolic range may owe something to that order, and aren't given as values.", "The remaining notes are on the crystal's structure and ground state.", "Its cell's c ends 6% longer than in the measured structure from which it began, which is beyond the usual error.", "In its magnetic order, a distortion strains the crystal by up to 0.2% and shifts atoms by up to 0.07 Å, which is averaged out in the structure that is given."]}, "run_times": {"this_property": ["r²SCAN single point with independent-particle optics (24 atoms, 224 k-points, 184 empty bands, spin-polarised): 32 min on 16 vCPUs (AMD EPYC)."]}}